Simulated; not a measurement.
{"formula": "Cr2Ni5Ru", "space_group": "Immm", "property": "relaxed structure and formation energy", "method": {"name": "r²SCAN", "program": "dft", "known_error": "On magnetic metals in our tests, it missed measured formation enthalpies by 0.08 eV per atom and volumes by 2% on average. Its competing phases and elements may have used any of our builds. Put on one zero, their energies agreed within 0.13 meV per atom in nine of ten, but about one magnetic run in fifty ended in another state."}, "notes": ["A learned potential took the relaxation's first steps, and DFT finished it. No distortion of lower symmetry was looked for, except any that an order of spins or orbitals brings, so the crystal may be unstable against one.", "The hull is built from a list of measured and predicted phases of these elements, in the same method. Most of those were relaxed by a learned potential and then loosely by DFT, which in a few left the potential's cell as it was.", "In our tests the cohesive energies of 22 transition metals missed by 0.4 eV per atom on average, and a compound carries its elements' errors in proportion.", "The states at the Fermi level are averaged over about 0.1 eV.", "A label such as Cr1 counts that element's sites, in the structure's order.", "The formation energy is relative to antiferromagnetic bcc Cr, ferromagnetic fcc Ni and hcp Ru.", "Our list of phases has no other structure of this formula, so none was compared.", "r²SCAN puts the magnetic metals Cr, Fe and Co too low in energy beside many of their compounds, so one that has been made can seem unstable, most of all where that element is among its competing phases. In our tests, the formation energies of CoSb, Co₂P, Zr₂Co, HfCo₂, FeGe, FeSi and Cr₃Si lay about 0.1 to 0.2 eV per atom above measured ones, but those of Pt's alloys with Cr or Fe (CrPt₃, FePt, FePt₃ and Fe₃Pt) lay about as far below.", "The calculation leaves out spin–orbit coupling, which is strong on Ru, and can change or remove the moments, and with them the order and any gap.", "r²SCAN can give a metal moments that are too large, or that the real one lacks, and can choose the wrong order."], "structure": {"cell": {"a": 5.033, "b": 5.05, "c": 7.32}, "sites": [["Cr", "2a", 0, 0, 0], ["Cr", "2d", 0.5, 0, 0.5], ["Ni", "2b", 0, 0.5, 0.5], ["Ni", "8k", 0.25, 0.25, 0.25], ["Ru", "2c", 0.5, 0.5, 0]], "relaxed_in": "r²SCAN", "before_relaxation": {"source": "a calculated one from the Alexandria database", "space_group": "Immm", "cell": {"a": 5.027, "b": 5.066, "c": 7.332}, "sites": [["Cr", "2a", 0, 0, 0], ["Cr", "2d", 0.5, 0, 0.5], ["Ni", "2b", 0, 0.5, 0.5], ["Ni", "8k", 0.25, 0.25, 0.25], ["Ru", "2c", 0.5, 0.5, 0]]}}, "values": {"formation_energy_eV_per_atom": 0.052, "energy_above_hull_meV_per_atom": 52, "cohesive_energy_eV_per_atom": 4.52, "band_gap_eV": 0.0, "states_at_fermi_level_per_eV_per_atom": 0.96, "unenhanced_sommerfeld_coefficient_mJ_per_K2_per_mol_of_atoms": 2.27, "density_g_per_cm3": 8.9, "volume_Å3_per_atom": 11.63, "magnetic_order": "ferrimagnetic", "kind_of_order_is_decided_in_this_method": true, "net_moment_μB_per_formula_unit": 4.86, "dimensions_of_bonding": 3, "is_polar": false, "nearest_neighbours_Å": {"Cr–Ni": 2.52, "Cr–Ru": 2.52, "Ni–Ni": 2.52}, "neighbours": {"Cr1": "10 Ni (2 at 2.52 and 8 at 2.55 Å) and 2 Cr at 2.53 Å [cuboctahedron]", "Cr2": "2 Ru at 2.52 Å, 2 Cr at 2.53 Å and 8 Ni at 2.55 Å [cuboctahedron]", "Ni1": "2 Cr at 2.52 Å, 2 Ru at 2.53 Å and 8 Ni at 2.55 Å [cuboctahedron]", "Ni2": "6 Ni (2 at 2.52, 2 at 2.53 and 2 at 2.55 Å), 4 Cr at 2.55 Å and 2 Ru at 2.55 Å [cuboctahedron]", "Ru": "2 Cr at 2.52 Å and 10 Ni (2 at 2.53 and 8 at 2.55 Å) [cuboctahedron]"}, "lowest_mixture_of_other_formulas": [{"formula": "Ni", "share_of_atoms": 0.625}, {"formula": "Cr", "share_of_atoms": 0.25}, {"formula": "Ru", "share_of_atoms": 0.125}], "energy_above_that_mixture_meV_per_atom": 52}, "run_times": {"relaxation_and_ground_state": ["The learned potential PET-OMat, first guess at the structure, which DFT may not use (8 atoms): 11 s on 4 vCPUs (AMD EPYC).", "r²SCAN single point, 15 runs (8 atoms): from 14 s (7×7×7 k-mesh, light settings) to 67 s (7×7×7 k-mesh, spin-polarised, light settings) on 4 vCPUs (Intel Xeon), summing to 6.8 min.", "r²SCAN single point, 12 runs (spin-polarised): from 10 s (8 atoms, 10×10×10 k-mesh) to 49 s (16 atoms, 192 k-points, light settings) on 16 vCPUs, summing to 4.5 min.", "r²SCAN relaxation, 3 runs (8 atoms, 432 k-points, spin-polarised): from 22 s (6 steps) to 38 s (8 steps) on 16 vCPUs (Intel Xeon), summing to 87 s.", "r²SCAN single point, 3 runs (16 atoms, spin-polarised, light settings): from 20 s (150 k-points) to 30 s (192 k-points) on 16 vCPUs (Intel Xeon), summing to 74 s.", "r²SCAN single point with band energies (8 atoms, 10×10×10 k-mesh, bands at 371 k-points, spin-polarised): 37 s on 16 vCPUs (Intel Xeon).", "Together these used 2.6 vCPU-hours."]}}